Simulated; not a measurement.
{"defect": "a vacancy of O", "passivant": "F", "place": "1.3 Å into the amorphous In₃GaZn₂O₈ from interface 1, amorphous In₃GaZn₂O₈ under amorphous Al₂O₃", "stack": "amorphous Al₂O₃ on amorphous In₃GaZn₂O₈", "series": ["the passivants of one O vacancy (at O117, a vacancy of O) in a stack of amorphous Al₂O₃ on amorphous In₃GaZn₂O₈, by the passivant", "F at the O vacancy of amorphous In₃GaZn₂O₈ in a stack of amorphous Al₂O₃ on amorphous In₃GaZn₂O₈, by its depth at interface 1, amorphous In₃GaZn₂O₈ under amorphous Al₂O₃", "F, at the vacancy that O117 leaves in a stack of amorphous Al₂O₃ on amorphous InGa₃Zn₂O₈, and in stacks made from the same glass, by the channel's share of In among In and Ga"], "model": "The clean cell has 270 atoms and is 11.0 × 11.0 Å in the plane. It repeats 15 Å of amorphous In₃GaZn₂O₈ and 12 Å of amorphous Al₂O₃, with no vacuum. The periodic stack has 15 Å of amorphous In₃GaZn₂O₈ and 12 Å of amorphous Al₂O₃, with two abrupt interfaces and no hydrogen. Both glasses were melted and quenched together, with walls to keep their cations from mixing, on the learned potential NEP89, and then annealed on the learned potential PET-MAD, while a restraint kept the layers from polarising along the normal. This one was chosen from 8 that r²SCAN relaxed, by their energies, gaps, built-in fields and odd coordinations. It was quenched as InGaZnO₄, and In then replaced half of the Ga, evenly in depth and on the sites with more neighbours. r²SCAN aged it by keeping whichever of 882 local disturbances lowered it, and relaxed its atoms and its period at a fixed area. The glass rearranged on that replacement, with atoms moving by up to 2.1 Å, so a site may have other neighbours than in the InGaZnO₄ stack. It is one model of many possible local structures.", "method": "Plane-wave PAW DFT in our DFT code, with waves that fade out about a cutoff of 510 eV and end at 561, the one k-point (¼, ¼, ¼) and 0.01 eV of Gaussian smearing. The meta-GGA r²SCAN and the screened hybrid HSE06 each relaxed all the atoms, at a fixed lattice. The learned potential PET-MAD, which knows no charge, relaxed 54 starts of the bare defect and 46 with the passivant, and proposed their forms. Rough neutral single points, and then the relaxed states' orbitals, suggested which charges could be stable with the Fermi level between about -0.1 and 3.9 eV on HSE06's scale below. No charge past ±4 was tried, nor past ±2 in a cell that differs from the clean one only by an O atom or an added H. r²SCAN relaxed the likeliest forms, and any that were built by rule, with the charge +2, +1 or 0 when bare and +1 or 0 with the passivant. In each charge that the bare defect or the passivated one held, it also relaxed any new form among the lowest two that another learned potential found from those forms and 32 or more distortions. For the bare and the passivated defect that search had two rounds, whose starts and forms are counted together, repeats included. The second had more and other distortions, and handed up to twice as many forms to r²SCAN. HSE06 relaxed the lowest of them, and further starts. Each charge's lowest state was then solved again with a free spin and a search for lower electronic states. A charge counts only if it stays at the defect, and its periodic images are removed by this study's own solution of Komsa and Pasquarello's model for layered dielectrics. The single points are only of the charges that HSE06 holds. So small a cell can't show a shallow level. A layer's band edges are calculated apart, in the same functional on a k-mesh, and lined up by the potential at its inner atoms. They are the bulk material's, and lack a thin layer's confinement, though a monolayer's are those of the lone sheet. A crystal's have r²SCAN's shift from spin–orbit coupling, which nothing else has, and a glass's lie in the tails of its bands. No energy has vibrations or temperature.", "known_errors": "Against 10 measured activation energies of H₂'s reaction with dangling bonds and of the H's loss, with zero-point terms, HSE06 was 0.35 eV off on average (16% of their size). That missed our marks, but beat predicting no change between like cases. The others' mean misses were: HISS 0.36 eV (17%), r²SCAN 0.39 eV (18%). At the Si and Ge of a channel, its barriers counted from H₂ in the gas were on average 0.33 eV too low (21%), and its energies to free an H atom 0.48 eV too high (18%). Some of the measured barriers count from H₂ dissolved in the oxide, which could move that first error by 0.1 eV (6%) either way. Those are all in Si, SiGe, SiC or SiO₂, and no other material's, passivant's or step's energy was checked. r²SCAN's anharmonic X–H stretches were on average 2.6% from 12 measured ones, some of them on free surfaces. That failed our check, as it did no better between like cases than predicting no change. Against 10 measured levels of dangling bonds at Si and SiC under SiO₂, HSE06 was 0.58 eV off on average (28% of the gap). That failed our check, as it did no better between like cases than predicting no change. On Si its +1/0 levels were on average 0.31 eV too low (28%), and its 0/−1 levels 0.13 eV too high (12%). On SiC those of a C adatom over a second-layer C, which may not be the measured centre, were 2.01 eV too high (62%). Against 46 measured levels of main-group defects in bulk crystals, placed in the middle of such stacks' channels, HSE06 gave a value for 43, and was 0.13 eV off on average (7% of the gap). That missed our marks, but beat predicting no change between like cases. Against 24 measured levels of transition metals placed likewise, HSE06 was 0.18 eV off on average (13% of the gap). That passed our check. Against 9 measured levels in insulators, which are less surely assigned, HSE06 gave a value for 7, and was 0.54 eV off on average (8% of the insulator's calculated gap), mostly too low. That missed our marks, but beat predicting no change between like cases. Against 36 measured valence offsets at insulators, HSE06 was 0.73 eV off on average (36% of their size), mostly too low. That missed our marks, but beat predicting no change between like cases. HSE06's isotropic hyperfine couplings were a median of 22% from 9 measured ones. That missed our marks, but beat predicting no change between like cases. A 4×4 k-mesh moved r²SCAN's formation energies of seven defects by up to 0.03 eV (about 1%) in a stack on Si that is 12 Å wide, and a Si vacancy's by 0.18 eV (about 5%) in one of 11 Å. The search for forms had one round unless the method says two, and it can miss a lower one, above all in a glass. After one round, a harder search put some charge over 0.1 eV lower in r²SCAN in 18 of 70 random defects, by 0.55 eV on average (19% of those formation energies) and up to 1.3. After two, a third round did so in 8 of 50 others, by 0.47 eV on average (23% of those formation energies) and up to 1.0. A state with fewer than two unpaired electrons had our DFT code's light search for lower electronic states, and its standard one lowered none of 180 such states. In 139 defects, VASP's r²SCAN levels on the same structures differed by 0.02 eV on average (0.8% of the first layer's HSE06 gap). In 73 cases drawn at random, a wider search from another seed found a passivated form over 0.1 eV lower in r²SCAN for 21, by up to 3.44 eV (74% of its binding energy). In 69 cases, VASP's r²SCAN binding energy on the same structures differed by 0.03 eV on average (0.5%).", "notes": ["The lone interstitial: In HSE06's charge −1 it brings the new bonds In30–F271, Zn54–F271 and O134–Al171.", "In HSE06 the valence band of amorphous Al₂O₃ reaches into the gap of amorphous In₃GaZn₂O₈, to 0.17 eV, so a level or a Fermi level under that lies in that band.", "Bare: In r²SCAN charge +2 lies 0.28 eV lower, by its relaxation alone, once the defect has moved to a site nearby, which isn't counted here.", "Bare: No vacancy was annealed. An ionic glass can close up around an ionised one, so charge +2 may reach lower forms, which would raise its levels. In two bulk cells of amorphous IGZO, anneals gained 0.5 to 0.9 eV, though much of that may have been the glass's own ageing.", "Bare: A level within about 1 eV of an edge of amorphous In₃GaZn₂O₈ may be that of a carrier which the glass traps by itself, beside the defect.", "Bare: At a level outside the gap of amorphous In₃GaZn₂O₈, one of the two charges would in time give its carrier to those bands. It stays at the defect here, since this thin cell's gap is wider or its own atoms hold it.", "With the passivant: Other charges were tried only in r²SCAN, which gave none that HSE06 took up. This cell can't show a shallow level."], "conventions": "Edges, levels and orbitals count from each functional's own valence edge of amorphous In₃GaZn₂O₈, where that layer comes nearest to the bare defect, though a lone interstitial inside that layer counts from the edge at its own place. A built-in field makes that edge vary with depth, which moves any energy that changes the charge. A binding energy is what it takes to remove the passivant, and a reaction energy is negative where passivation gives energy off. An energy at an edge or at mid-gap has the Fermi level there in amorphous In₃GaZn₂O₈, and each defect in its lowest held charge. Atoms keep their numbers in the clean stack, added ones follow those, and z runs across the layers. Each near atom is at its periodic image nearest the defect, so a bond may cross the cell's edge. An IAO charge is an atom's charge in our DFT code's intrinsic atomic orbitals.", "band_edges_eV": {"HSE06": {"amorphous In₃GaZn₂O₈": {"valence": 0.0, "conduction": 2.26}, "amorphous Al₂O₃": {"valence": 0.17, "conduction": 5.6}}, "HISS": {"amorphous In₃GaZn₂O₈": {"valence": 0.0, "conduction": 3.19}, "amorphous Al₂O₃": {"valence": 0.08, "conduction": 6.58}}, "TASK": {"amorphous In₃GaZn₂O₈": {"valence": 0.0, "conduction": 2.07}, "amorphous Al₂O₃": {"valence": 0.05, "conduction": 6.17}}, "r²SCAN": {"amorphous In₃GaZn₂O₈": {"valence": 0.0, "conduction": 1.18}, "amorphous Al₂O₃": {"valence": 0.15, "conduction": 4.53}}}, "binding_energy_eV": {"against a free F atom": {"at the valence edge": {"HSE06": 2.73, "HISS": 2.45, "r²SCAN": 3.96}, "at mid-gap": {"HSE06": 3.87, "HISS": 4.04, "r²SCAN": 4.55}, "at the conduction edge": {"HSE06": 5.0, "HISS": 5.64, "r²SCAN": 5.14}}, "against interstitial F, as found at one place 5.9 Å into the amorphous In₃GaZn₂O₈": {"at the valence edge, where HSE06 gives that the charge −1": {"HSE06": 1.34, "r²SCAN": 1.3}, "at mid-gap, where HSE06 gives that the charge −1": {"HSE06": 1.34, "r²SCAN": 1.3}, "at the conduction edge, where HSE06 gives that the charge −1": {"HSE06": 1.34, "r²SCAN": 1.3}}}, "reaction_energy_at_mid-gap_eV": {"exchanging atoms with F₂ molecules": {"HSE06": -3.09, "HISS": -3.39, "r²SCAN": -3.69}, "from HF, giving off 1/2 H₂": {"HSE06": -0.18, "HISS": -0.35, "r²SCAN": -0.88}}, "effect on the gap of amorphous In₃GaZn₂O₈": {"bare, it has the charge +2 across the gap, as a fixed charge or an ionised donor; with the passivant, it has the charge +1 across the gap, as a fixed charge or an ionised donor": ["HSE06", "HISS", "r²SCAN"]}, "lowest_held_charges_as_the_Fermi_level_rises_through_that_gap": {"bare": {"HSE06": ["+2"], "HISS": ["+2"], "TASK": ["+2", "0"], "r²SCAN": ["+2"]}, "passivated": {"HSE06": ["+1"], "HISS": ["+1"], "r²SCAN": ["+1"]}}, "charge_transition_levels_eV": {"bare": {"+2/0": {"HSE06": 2.75, "HISS": 3.33, "TASK": 1.92, "r²SCAN": 1.81}}, "passivated": "No deep level was found."}, "agreement_of_the_functionals": {"spread_of_the_binding_energy_at_mid-gap": "0.68 eV, or 18% of HSE06's binding energy", "all_give_the_reaction_with_the_elements_one_sign": true, "all_give_one_effect_on_the_gap": true}, "bare_at_mid-gap_in_HSE06": [{"charge": "+2", "net_spin_moment_mu_B": 0, "atoms": [{"atom": "Ga8", "bonds_angstrom": {"O253": 1.795, "O204": 1.817, "O83": 1.836, "O246": 1.914}, "bond_angles_degrees": [86.6, 92.6, 98.0, 100.0, 140.7, 152.3], "iao_charge": 1.15, "iao_charge_in_the_clean_stack": 1.11}, {"atom": "In25", "bonds_angstrom": {"O122": 2.077, "O106": 2.079, "O229": 2.081, "O225": 2.127}, "bond_angles_degrees": [92.1, 92.2, 104.3, 116.5, 116.6, 123.7], "iao_charge": 1.34, "iao_charge_in_the_clean_stack": 1.31}, {"atom": "In31", "bonds_angstrom": {"O130": 1.986, "O70": 2.033, "O112": 2.074, "O206": 2.138}, "bond_angles_degrees": [87.2, 96.3, 101.8, 110.9, 112.5, 144.7], "iao_charge": 1.24, "iao_charge_in_the_clean_stack": 1.25}, {"atom": "In40", "bonds_angstrom": {"O78": 2.102, "O90": 2.144, "O103": 2.164, "O105": 2.165, "O130": 2.191}, "iao_charge": 1.29, "iao_charge_in_the_clean_stack": 1.28}, {"atom": "O246", "bonds_angstrom": {"Zn47": 1.905, "Ga8": 1.914, "Ga18": 1.933}, "bond_angles_degrees": [92.1, 119.3, 139.3], "iao_charge": -0.94, "iao_charge_in_the_clean_stack": -0.99}, {"atom": "Zn44", "bonds_angstrom": {"O193": 1.877, "O138": 1.908, "O74": 2.108, "O104": 2.123}, "bond_angles_degrees": [87.1, 88.1, 97.8, 104.9, 111.0, 150.7], "iao_charge": 1.51, "iao_charge_in_the_clean_stack": 1.52}, {"atom": "O264", "bonds_angstrom": {"Al178": 1.77, "Ga11": 2.1, "In14": 2.102}, "bond_angles_degrees": [89.8, 110.0, 160.2], "iao_charge": -0.9, "iao_charge_in_the_clean_stack": -1.0}], "distances_across_the_defect_angstrom": {"Ga8–In25": 4.08, "In25–In31": 4.53, "Ga8–In31": 4.68}, "new_bonds_angstrom": {"Ga8–O246": 1.91, "Ga11–O264": 2.1, "Ga18–O129": 2.09, "Zn44–O104": 2.12}, "broken_bonds_angstrom": {"In40–O246": 3.04, "Zn44–O264": 2.7}, "largest_move_of_a_host_atom_angstrom": {"within 5 Å": 1.11, "beyond": 0.51}, "included_correction_for_periodic_images_eV": 0.21}], "passivated_in_HSE06": [{"charge": "+1", "net_spin_moment_mu_B": 0, "atoms": [{"atom": "F271", "bonds_angstrom": {"Ga8": 1.902, "In25": 2.239}, "bond_angles_degrees": [110.8], "iao_charge": -0.5}], "new_bonds_angstrom": {"Ga8–F271": 1.9, "In25–F271": 2.24}, "largest_move_of_a_host_atom_angstrom": {"within 5 Å": 0.39, "beyond": 0.18}, "included_correction_for_periodic_images_eV": 0.06, "near_atoms_angstrom": {"F271": [0.0, 0.0, 0.0], "Ga8": [1.86, 0.29, 0.28], "In25": [-1.09, -0.14, 1.95], "O225": [-0.76, -2.2, 1.47], "O204": [1.68, 1.68, 1.4], "O83": [2.23, -1.25, 1.17], "O130": [0.63, 2.6, -0.92], "O106": [-2.38, 1.18, 0.98], "In31": [-1.09, 2.09, -1.76], "O253": [2.94, 0.17, -1.12], "O218": [0.69, 0.16, -3.08], "Al149": [0.7, 3.0, 0.77], "Ga7": [-0.29, -3.16, -0.08], "O102": [-0.39, -2.61, -1.86], "O70": [-2.21, 0.58, -2.55], "O229": [0.16, 0.86, 3.33], "In39": [-0.91, -1.06, -3.27]}}], "higher_forms_with_the_passivant": {"charge +1": {"r²SCAN": [{"eV_higher": 0.54, "net_spin_moment_mu_B": 0, "new_bonds_angstrom": {"Ga8–O246": 2.02, "In25–F271": 2.15, "In31–F271": 2.32}, "broken_bonds_angstrom": {"In40–O246": 2.75}}]}}, "charges_tried_and_not_held_with_the_passivant": {"r²SCAN": {"0": "an electron lay in the stack's own empty states, wholly or in part"}}, "run_times": ["r²SCAN relaxation in our DFT code, 37 runs (269 to 271 atoms): 64 to 851 s each on 16 vCPUs (AMD EPYC, Intel Xeon).", "search of the defect's forms with the learned potential PET-MAD, 6 runs (269 to 271 atoms): 151 to 607 s each on 16 vCPUs (AMD EPYC).", "r²SCAN single point with a search for lower states in our DFT code, 5 runs (269 to 271 atoms): 129 to 197 s each on 16 vCPUs (AMD EPYC, Intel Xeon).", "r²SCAN rough single points on the proposed forms in our DFT code, 10 runs (269 to 271 atoms): 38 to 283 s each on 16 vCPUs (AMD EPYC, Intel Xeon).", "relaxations with a learned potential, and not DFT, 8 runs (269 to 271 atoms): 6 to 19 s each on one shared H100.", "HSE06 relaxation in our DFT code, 5 runs (269 to 270 atoms): 15 to 42 s each on one H200.", "HSE06 single point with a search for lower states in our DFT code (270 atoms): 598 s on 32 vCPUs (AMD EPYC).", "HSE06 single point with a search for lower states in our DFT code, 4 runs (269 to 271 atoms): 35 to 40 s each on one H200.", "HISS single point with a search for lower states in our DFT code, 3 runs (269 to 270 atoms): 48 to 64 s each on one H200.", "HISS single point with a search for lower states in our DFT code (270 atoms): 909 s on 32 vCPUs (Intel Xeon).", "TASK single point with a search for lower states in our DFT code, 3 runs (269 to 270 atoms): 136 to 218 s each on 16 vCPUs (AMD EPYC, Intel Xeon).", "HSE06 relaxation in our DFT code (271 atoms): 594 s on 16 vCPUs (AMD EPYC)."]}